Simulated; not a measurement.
{"formula": "CeHfTi2O8", "space_group": "I-4", "property": "refractive index and optical absorption", "method": {"name": "r²SCAN by independent particles, moved to HSE06's gap, without excitons, local fields, phonons or spin–orbit coupling", "program": "dft", "known_error": "In our tests on 54 crystals with direct gaps over 1.2 eV, it missed the refractive index measured below the gap by 3% on average, while Abbe numbers were about a quarter too high, and absorption near the edge was often only half the measured."}, "notes": ["r²SCAN misplaces the f levels of Ce, so the transitions from or to them are unreliable.", "The onsets share the error of HSE06's gap. In our three tests on gaps that end in an empty f level, HSE06 without spin–orbit coupling lay 0 to 1.1 eV above the measured optical gap.", "Coordinates of k are in the reciprocal axes of the conventional cell.", "The remaining notes are on the crystal's structure and ground state.", "The gap in r²SCAN is typically 20 to 30% too narrow, by our tests.", "With spin–orbit coupling a gap in r²SCAN is usually too narrow, so it needn't be nearer the real one than the gap without."], "caution": "Some of these results are doubtful; see the notes after them.", "structure": {"cell": {"a": 5.048, "c": 10.748}, "sites": [["Ce", "2a", 0, 0, 0], ["Hf", "2c", 0, 0.5, 0.25], ["Ti", "2b", 0, 0, 0.5], ["Ti", "2d", 0, 0.5, 0.75], ["O", "8g", 0.1674, 0.262, 0.4097], ["O", "8g", 0.1897, 0.7608, 0.8309]], "relaxed_in": "r²SCAN", "starting_structure": "a calculated one from the Alexandria database"}, "values": {"refractive_index_at_long_wavelengths": 2.28, "electronic_permittivity": 5.19, "refractive_index_at_589_nm": 2.37, "refractive_index_at_589_nm_by_polarisation": {"across c": 2.4, "along c": 2.29}, "birefringence_at_long_wavelengths": 0.101, "birefringence_at_589_nm": 0.11, "abbe_number": 18, "onset_of_direct_absorption_at_1_per_μm_eV": 3.57, "onset_above_band_gap_eV": 0.06, "onset_of_direct_absorption_at_10_per_μm_eV": 3.68, "direct_absorption_at_589_nm_per_μm": 0, "efficiency_of_an_ideal_solar_cell_0.5_μm_thick_by_direct_absorption_percent": 1.0}, "ground_state": {"method": "r²SCAN", "program": "dft", "energy_above_hull_meV_per_atom": 51, "magnetic_order": "none"}, "notes_on_the_results": {"notes": ["Every transition is moved up by 1.40 eV, which makes the least direct gap 3.53 eV, as in HSE06. That is also its band gap, to within 0.02 eV.", "The transition across r²SCAN's least direct gap, at a point near k = (0.58, 0.09, 0.01), is weak: its Kane energy 2|p|²/m is 0.02 eV, as a mean over polarisations. No transition at that point up to 3.0 eV higher has a mean Kane energy of 1 eV.", "The polarisations' onsets lie close together: their spread, from where one reaches 1 per μm to where all do, is 0.02 eV.", "Up to 11 eV, the mean ε₂, smoothed by 0.1 eV, has peaks of 3.7 at 4.0 eV, 5.0 at 7.0 eV and 7.0 at 8.7 eV.", "Spin–orbit coupling, which is left out, narrows the least direct gap by 0.15 eV, and may move the onsets by as much."]}, "run_times": {"this_property": ["HSE06 single point with band energies (12 atoms, 75 k-points, bands at 8 k-points): 1.9 min on 16 vCPUs (Intel Xeon).", "r²SCAN single point with independent-particle optics (12 atoms, 128 k-points, 115 bands, k·p interpolation between the k-points): 65 s on 4 vCPUs (Intel Xeon).", "r²SCAN single point with independent-particle optics (12 atoms, 128 k-points, 1 k-point for the optics, 44 empty bands): 34 s on 4 vCPUs (Intel Xeon).", "Together these used 37 vCPU-minutes."]}}